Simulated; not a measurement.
{"formula": "TiFe14Ga", "space_group": "Cmmm", "property": "orbital make-up of the electronic states", "method": {"name": "r²SCAN, with Löwdin's projections of the states", "program": "our DFT code", "known_error": "In our tests on 61 crystals, our DFT code and VASP agreed within 0.05 eV on a centre and 1 point on a share nine times in ten, but another choice of orbitals often changes a share by 10 to 60% of itself, and typically moves a centre by 0.1 eV, or by 0.3 for an early metal's d and 0.7 for a metal's p."}, "notes": ["Our DFT code projects the states on free atoms' orbitals, made orthogonal by Löwdin's method, and our own script averages over energy, so counts and shares are approximate.", "A shell's centre is the mean energy of the middle 80% of its filled states, over all its element's atoms, and its marks are the means around their 10% and 90% points. Its count includes its share of the bonds, so a formally empty shell has one too.", "Energies are from the Fermi level, and states are counted down to −12 eV, or −17 for Ti 3d, Ga 4s and Ga 4p. A shell may have gaps between its marks, so its centre is a mean and needn't be a level. Weight in a distant band can pull a mark far out, and the centre too.", "Densities of states are of both spins, and are converged to about 5%, except beside narrow peaks and in dips. Those at the Fermi level are averaged over about 0.1 eV, so beside a steep edge they take in its tail.", "The rest of the states lies in shells that aren't named, such as most elements' outer s, or in no orbital, as between the atoms. Most metals' empty p shells aren't projected on, so their neighbours' counts and shares take in part of that weight.", "The remaining notes are on the crystal's structure and ground state.", "r²SCAN puts the magnetic metals Cr, Fe and Co too low in energy beside many of their compounds, so one that has been made can seem unstable, most of all where that element is among its competing phases.", "r²SCAN can give a metal moments that are too large, or that the real one lacks, and can choose the wrong order."], "structure": {"cell": {"a": 5.81, "b": 8.154, "c": 8.12}, "sites": [["Ti", "2a", 0, 0, 0], ["Fe", "2c", 0.5, 0, 0.5], ["Fe", "2d", 0, 0, 0.5], ["Fe", "4e", 0.25, 0.25, 0], ["Fe", "4f", 0.25, 0.25, 0.5], ["Fe", "8n", 0, 0.2516, 0.2507], ["Fe", "8o", 0.2491, 0, 0.2576], ["Ga", "2b", 0.5, 0, 0]], "relaxed_in": "r²SCAN", "starting_structure": "a calculated one from the Alexandria database"}, "values": {"filled_shells": {"Ti 3d": {"electrons_per_atom": 3.0, "centre_eV": -2.18, "lower_mark_eV": -4.4, "upper_mark_eV": -0.6}, "Fe 3d": {"electrons_per_atom": 6.8, "centre_eV": -2.34, "lower_mark_eV": -4.3, "upper_mark_eV": -0.7}, "Ga 4s": {"electrons_per_atom": 1.3, "centre_eV": -7.68, "lower_mark_eV": -9.2, "upper_mark_eV": -3.1}, "Ga 4p": {"electrons_per_atom": 2.9, "centre_eV": -3.71, "lower_mark_eV": -6.1, "upper_mark_eV": -1.0}}, "states_at_the_fermi_level_per_eV_per_atom": 0.55, "mean_states_per_eV_per_atom_in_ranges_from_the_fermi_level": {"−1.5 to 0 eV": 1.34, "−0.3 to 0 eV": 0.71, "0 to 0.3 eV": 0.5, "0 to 1.5 eV": 0.49}, "shares_at_the_fermi_level_percent": {"Fe 3d": 78, "Ti 3d": 4, "Ga 4p": 4, "the rest": 14}, "states_at_the_fermi_level_per_eV_per_atom_of_its_element": {"Ti 3d": 0.35, "Fe 3d": 0.49, "Ga 4s": 0.032, "Ga 4p": 0.34}}, "ground_state": {"method": "r²SCAN", "program": "our DFT code", "energy_above_hull_meV_per_atom": 11, "magnetic_order": "ferrimagnetic"}, "notes_on_the_results": {"notes": ["Within 1.5 eV of the Fermi level the density of states, per eV and atom and averaged over about 0.1 eV, is highest (1.91) at the lower end of that range. Within 1.5 eV of the Fermi level it is lowest (0.36) at +0.55 eV."]}, "run_times": {"this_property": ["Our DFT code, r²SCAN single point with density of states (16 atoms, 320 k-points, 1,568-point k-mesh for the density of states, spin-polarised): 1.8 min on 16 vCPUs (AMD EPYC)."]}}